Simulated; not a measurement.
{"formula": "LiTlNd2Mo4O16", "space_group": "C2/c", "property": "effective masses", "method": {"name": "r²SCAN without spin–orbit coupling or phonons, as the bare bands' conductivity masses, averaged over each edge's carriers at 300 K", "program": "Our DFT code and BoltzTraP2 26.3.1"}, "notes": ["A carrier's mass is the harmonic mean over directions.", "The distance to the next band is the least at one k-point, among the states within 0.1 eV of the edge.", "A density-of-states mass gives the effective density of states at 300 K, and can lie under the conductivity mass where a band isn't parabolic.", "Real 4f levels, which are left out, can lie within the gap, and then take the place of a band edge.", "Values are capped at 50 mₑ. A heavier mass is only rough, and the interpolation's noise can make it far too light.", "Coordinates of k are in the reciprocal axes of the conventional cell.", "The remaining notes are on the crystal's structure and ground state.", "Nd is calculated as trivalent, with its 4f electrons held in the core, so their moment and levels are left out. Its PAW file is pslibrary's, regenerated with an added f projector that was set by agreement with VASP.", "The gap in r²SCAN is usually too narrow, but the 4f levels that are left out, above all Pr's and Tb's, can really lie inside a wide gap, and make the real one narrower still.", "The ground state's values with spin–orbit coupling are our DFT code's without it, plus the changes that VASP finds in r²SCAN, since our DFT code can't add it with our PAW files that hold 4f electrons in the core."], "caution": "Some of these results are doubtful; see the notes after them.", "structure": {"cell": {"a": 5.331, "b": 12.956, "c": 19.656, "beta": 93.43}, "sites": [["Li", "4e", 0, 0.1848, 0.25], ["Tl", "4e", 0, 0.4649, 0.25], ["Nd", "8f", -0.0001, 0.3536, 0.0337], ["Mo", "8f", 0.0127, 0.2474, 0.6495], ["Mo", "8f", 0.0168, 0.0621, 0.0929], ["O", "8f", 0.1024, 0.0936, 0.3298], ["O", "8f", 0.1263, 0.3635, 0.8296], ["O", "8f", 0.1509, 0.1658, 0.0431], ["O", "8f", 0.1704, 0.2611, 0.5694], ["O", "8f", 0.2222, 0.044, 0.6022], ["O", "8f", 0.231, 0.2119, 0.715], ["O", "8f", 0.235, 0.1561, 0.8651], ["O", "8f", 0.2452, 0.4802, 0.5401]], "relaxed_in": "r²SCAN", "starting_structure": "a calculated one from the Materials Project"}, "values": {"electron_mass_mₑ": 14, "electron_masses_by_direction_mₑ": {"along b": 8.5, "at 9° from a": 15, "at 9° from the normal to the ab plane": 30}, "electron_density_of_states_mass_mₑ": 8.5, "effective_density_of_conduction_states_at_300_K_per_cm3": 6.2e+20, "conduction_bottom_at": "Γ", "distance_to_the_next_conduction_band_eV": 0.0, "hole_mass_mₑ": 4.0, "hole_masses_by_direction_mₑ": {"along a": 1.8, "along b": 5.5, "normal to the ab plane": "over 50"}, "hole_density_of_states_mass_mₑ": 6.5, "effective_density_of_valence_states_at_300_K_per_cm3": 4.1e+20, "valence_top_at": "near k = (0.42, 0, −0.29)", "distance_to_the_next_valence_band_eV": 0.0}, "ground_state": {"method": "r²SCAN", "program": "our DFT code", "energy_above_hull_meV_per_atom": 0, "magnetic_order_without_4f_moments": "none"}, "notes_on_the_results": {"notes": ["Holes, whose edge lies at a point near k = (0.42, 0, −0.29): 1.77 mₑ along a, 5.47 along b and 84 normal to the ab plane, with a harmonic mean of 3.96. Their density-of-states mass, with all bands and valleys, is 6.49 mₑ. At the edge's own wavevector, the next band lies 0.02 eV lower. Among the states within 0.1 eV of the edge, that vertical distance falls to zero."], "on_the_method": {"known_error": "We have no test on bands as narrow as its electrons' and holes', whose masses depend strongly on the functional, and whose real carriers often hop as small polarons."}}, "run_times": {"this_property": ["Our DFT code, r²SCAN single point with band energies, 6 runs (48 atoms, 20 k-points): from 14 s (bands at 7 k-points) to 2.8 min (bands at 320 k-points) on 16 vCPUs (AMD EPYC), summing to 7.9 min.", "BoltzTraP2, band interpolation and Boltzmann transport (48 atoms, 10 bands, 224 irreducible k-points): 4 s on 4 vCPUs (AMD EPYC).", "Together these used 2.1 vCPU-hours."]}}